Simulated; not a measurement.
{"formula": "NdCr4Al8", "space_group": "I4/mmm", "property": "altermagnetism and spin splitting", "method": {"name": "r²SCAN", "program": "our DFT code", "known_error": "Its classing of a given order agreed with a second analysis for all 137 antiferromagnets in our tests, so it is as sure as the calculated order and structure."}, "notes": ["The class leaves out the moments of the 4f electrons that are held in the core, and so holds only while those have no order of their own.", "The remaining notes are on the crystal's structure and ground state.", "Nd is calculated as trivalent, with its 4f electrons held in the core, so their moment and levels are left out. Its PAW file is pslibrary's, regenerated with an added f projector that was set by agreement with VASP.", "r²SCAN puts the magnetic metals Cr, Fe and Co too low in energy beside many of their compounds, so one that has been made can seem unstable, most of all where that element is among its competing phases.", "r²SCAN can give a metal moments that are too large, or that the real one lacks, and can choose the wrong order."], "structure": {"cell": {"a": 9.092, "c": 5.212}, "sites": [["Nd", "2a", 0, 0, 0], ["Cr", "8f", 0.25, 0.25, 0.25], ["Al", "8i", 0.3505, 0, 0], ["Al", "8j", 0.2724, 0.5, 0]], "relaxed_in": "r²SCAN", "starting_structure": "a calculated one from the Materials Project"}, "values": {"is_altermagnet_without_4f_moments": false, "largest_spin_moment_within_a_sphere_without_4f_moments_μB": 2.97, "best_other_order_less_best_altermagnet_meV_per_magnetic_atom": -198}, "ground_state": {"method": "r²SCAN", "program": "our DFT code", "energy_above_hull_meV_per_atom": 4, "magnetic_order_without_4f_moments": "antiferromagnetic"}, "notes_on_the_results": {"notes": ["In the calculated order, spins are opposed in all of the Cr–Cr pairs at 2.61 Å. The real crystal's pattern can be another.", "It isn't an altermagnet, since a translation takes one spin's atoms to the other's, which makes the two spins' bands the same at every k-point. Of the orders that were searched, the best altermagnet lies 198 meV per Cr higher. That compares the best order of each sort on the structure and k-points of the search's rougher runs, and so leaves out what each gains by relaxing."]}}